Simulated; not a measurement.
{"property": "hyperfine couplings of a paramagnetic defect, as ESR and ENDOR would see them", "host": "SiGe, ordered as zinc blende (the real alloy is random)", "formula": "SiGe", "defect": "a vacancy of Ge next to an interstitial F", "symbol": "v_Ge–F_i", "charge": -2, "spin_S": "1/2", "method": "Every coupling is calculated by DFT, and not measured, in the plane-wave PAW program VASP 6.6.1 (a patched build), with the tensors as in Szász, Hornos, Marsman and Gali (Phys. Rev. B 88, 075202). Each is under its method's name: the screened hybrid HSE06; DD-PBE0, an unscreened hybrid with a share of 1/ε∞ = 0.081 of exact exchange (with ε∞ from HSE06 in our DFT code); the meta-GGA r²SCAN; or the GGA PBEsol. With less exact exchange a trapped carrier tends to spread further. The cell has 216 sites, on r²SCAN's lattice from our DFT code, with the Γ point alone, a cutoff of 400 eV and the PAW files F, Ge_GW and Si_GW. The starting structure and the spin came from an earlier search over sites, shapes and spins, in r²SCAN and HSE06 in our DFT code. HSE06 relaxed it at that spin, aiming at forces under 0.05 eV/Å. Each method was then made self-consistent at that one structure and spin, from HSE06's orbitals. To show the one k-point's error, which is probably smaller in the hybrids, PBEsol was also run on a 2×2×2 Monkhorst–Pack mesh. The contact term includes VASP's perturbative term for the core's polarisation at F, which VASP finds with a GGA's potential in every method. It leaves out the frozen core's polarisation at Ge and Si. No quadrupole coupling is given for Ge, as the field gradient there depends too much on the PAW file or on spin–orbit coupling. The calculation is scalar-relativistic, with no spin–orbit coupling, and so has no g shift and no orbital term. It has no vibrations either. Nuclear spins, moments and abundances are from EasySpin's table, after Stone (IAEA INDC(NDS)-0658 and 0650).", "lab_check": "For nuclei other than transition-metal guests' own, the method passed its check against 73 measured couplings of 45 centres: HSE06's median error in a coupling's size was 7%, with 65 within 30%. DD-PBE0's was 7%, r²SCAN's 10% and PBEsol's 19%. HSE06's median error in 16 measured quadrupole couplings' sizes was 8%, and 58 of 71 centres had the point group of their source's model. Signs weren't checked, and many of the measured values were read from abstracts or from others' tables. Another 8 measured centres have no finished calculation.", "known_error": "In tests in HSE06 on a few centres, the largest coupling of the atom with the most spin changed by up to 7% in a cell twice as large (5 centres, in SiC, AlN, Si₃N₄ and HfO₂), by up to 3% with a higher cutoff and finer grids (9 centres), and by under 1% when relaxed further (10). In the first two of those tests, weaker couplings changed by up to 11% and 6%. All of those were at the Γ point. For five more centres in smaller cells of InGaZnO₄, In₂O₃ and ZnO, three of them at a mean-value point, the higher cutoff and finer grids changed none by over 4%. In narrower gaps the spin reaches further, and the errors are larger: for Se⁺ in Si, in PBEsol, 512 sites on a mesh changed the nearest Si's coupling by about 20%, and a weaker one by over a factor of two. Each PAW file was tested on a few small radicals or free ions, against all-electron X2C in PySCF in the same functional, with the coupling's operator by our own code. Each isotope below has VASP's error in a for the worst test with s-like spin, and for the worst with pure p or d spin, whose a comes from polarisation alone, where there was such a test. Those errors are percentages of the all-electron HSE06 value, and a positive one lies on the side away from zero. With p or d spin, much of r²SCAN's and PBEsol's difference from HSE06 in a is this error in the core's treatment, so b and the atoms' spins compare the functionals more fairly. The field gradients weren't tested in that way. Quadrupole couplings of B, Zn, Ga, Ge and In may be somewhat off. Searching 61 defects again, with three times the random moves, found a lower state at 7 of their 183 stable charges (4%).", "definitions": "Couplings are for H = S·A·I, with the state's whole spin S, and include the sign of the isotope's magnetic moment. The isotropic part a is the contact term. The axial part b is half of the dipolar principal value of largest size, so an axial tensor has a + 2b along its axis and a − b across it. At g = 2, 28.0 MHz splits a line by 1 mT. Vzz is the electric field gradient's principal value of largest size, and η is |Vxx − Vyy|/|Vzz|. In the methods other than HSE06, b and Vzz are from the principal values whose axes lie nearest to HSE06's. An atom's spin is the net spin, in electrons, of all the space that is nearer to it than to any other atom, so a vacancy's is shared among its neighbours. The parts by angular momentum are those within its PAW sphere, which misses much of a diffuse orbital and can take in some of a neighbour's. Places are in Å from the defect's middle. They and the axes are in the Cartesian frame of the primitive cell below. A small v is a vacancy.", "structure_in_HSE06": {"in_words": "One Si lies 0.38 Å from a 4-fold site of Ge, with 1 F at 1.62 Å and 3 Si at 2.33 to 2.34 Å. One F lies between the sites, with 1 Si at 1.62 Å. A 4-fold site of Si is empty, 2.78 Å from the Si and 1.17 Å from the F. Those two atoms are 1.62 Å apart. A host's atom between the sites, with an empty site beside it, has sometimes just swung aside, with its bonds whole.", "atoms_as_element_x_y_z_spin": ["Si -0.83 0.84 0.87 0.00", "F 0.05 -0.06 -0.16 0.02", "Ge 2.02 -2.02 0.43 0.01", "Ge 2.02 0.35 -2.06 0.22", "Ge -0.35 -2.02 -2.06 0.22", "Si -2.07 2.07 -0.67 0.00", "Si -2.03 -0.74 2.12 0.00", "Si 0.75 2.03 2.11 0.00"]}, "spin_on_all_atoms_by_element": {"HSE06": {"F": 0.03, "Ge": 0.62, "Si": 0.35}, "DD-PBE0": {"F": 0.02, "Ge": 0.59, "Si": 0.39}, "r²SCAN": {"F": 0.02, "Ge": 0.61, "Si": 0.37}, "PBEsol": {"F": 0.02, "Ge": 0.55, "Si": 0.43}, "PBEsol on the mesh": {"F": 0.02, "Ge": 0.59, "Si": 0.39}}, "isotopes": {"¹⁹F": {"I": "1/2", "γ/2π_MHz/T": 40.078, "natural_abundance_percent": 100.0, "tests_on_radicals": {"with s-like spin": {"all_electron_a_in_HSE06_MHz": 999, "VASP's_error_percent": {"HSE06": -1, "r²SCAN": 7, "PBEsol": 0}}, "with pure p spin": {"all_electron_a_in_HSE06_MHz": 153, "VASP's_error_percent": {"HSE06": 32, "r²SCAN": 205, "PBEsol": 59}}, "VASP's_error_in_b_in_HSE06_percent": 1}}, "²⁹Si": {"I": "1/2", "γ/2π_MHz/T": -8.465, "natural_abundance_percent": 4.6832, "tests_on_radicals": {"with s-like spin": {"all_electron_a_in_HSE06_MHz": -416, "VASP's_error_percent": {"HSE06": 1, "r²SCAN": -5, "PBEsol": 2}}, "with pure p spin": {"all_electron_a_in_HSE06_MHz": -145, "VASP's_error_percent": {"HSE06": 3, "r²SCAN": -15, "PBEsol": 8}}, "VASP's_error_in_b_in_HSE06_percent": -1}}, "⁷³Ge": {"I": "9/2", "γ/2π_MHz/T": -1.49, "Q_barn": -0.19, "natural_abundance_percent": 7.73, "tests_on_radicals": {"with s-like spin": {"all_electron_a_in_HSE06_MHz": -209, "VASP's_error_percent": {"HSE06": 1, "r²SCAN": -2, "PBEsol": 1}}, "with pure p spin": {"all_electron_a_in_HSE06_MHz": -60.2, "VASP's_error_percent": {"HSE06": -3, "r²SCAN": -14, "PBEsol": 0}}, "VASP's_error_in_b_in_HSE06_percent": 1}}}, "about_the_shells": "No symmetry was imposed on the runs. The approximate point group has those of the crystal's operations that keep the nearby atoms within 0.07 Å (0.2 Å in a flexible network, if its bonds match), and the main spins and their couplings within 15%, in HSE06 or on a mesh if one was run. Spins and tensors are averaged over it, since the supercell and its k-point often have less symmetry than the defect. Where they split like nuclei by more than that, the group found is too low. A shell is the nuclei of one element that lie about as far from the defect's middle and whose principal values match within about 5% of the largest, by symmetry or by chance. Its values are their mean, and its place, neighbours and axis are those of one of them. Only the defect's own atoms, those with the most spin and the most strongly coupled are given, and none that lies nearly as close to the defect's image in the next cell. The values are for one frozen structure, whose spin can be gathered on fewer atoms than ESR finds. A real centre that hops or tunnels between like distortions shows their average, and one on another of the host's sites may differ.", "approximate_point_group": "Cs", "shells": [{"nucleus": "¹⁹F", "count": 1, "role": "the defect's own", "caution": "Some of these results are doubtful; see the notes after them.", "place_Å": "0.05 -0.06 -0.16", "from_the_nearest_atom_with_the_most_spin_Å": 2.77, "neighbours": "1 Si at 1.62 Å", "spin_on_each_atom": {"HSE06": 0.025, "DD-PBE0": 0.021, "r²SCAN": 0.024, "PBEsol": 0.017, "PBEsol on the mesh": 0.021}, "spin_in_its_sphere_in_HSE06": {"p": 0.007}, "isotropic_a_MHz": {"HSE06": -0.86, "DD-PBE0": 0.37, "r²SCAN": 25.7, "PBEsol": -1.0, "PBEsol on the mesh": 0.03}, "core's_part_of_a_in_HSE06_MHz": -12.5, "axial_b_MHz": {"HSE06": 13.7, "DD-PBE0": 10.8, "r²SCAN": 12.4, "PBEsol": 6.27, "PBEsol on the mesh": 11.3}, "principal_values_in_HSE06_MHz": [26.5, -19.0, -10.1], "axis_of_b_in_HSE06": "0.71 0.71 0.00", "notes_on_the_results": {"caution": ["Between the one k-point and the mesh, PBEsol differs by over a third in this shell's largest hyperfine coupling, so every method is rough there."]}}, {"nucleus": "²⁹Si", "count": 1, "role": "the defect's own", "place_Å": "-0.83 0.84 0.87", "from_the_nearest_atom_with_the_most_spin_Å": 4.12, "neighbours": "1 F at 1.62 Å and 3 Si at 2.33 to 2.34 Å", "spin_on_each_atom": {"HSE06": 0.001, "DD-PBE0": 0.002, "r²SCAN": 0.002, "PBEsol": 0.003, "PBEsol on the mesh": 0.002}, "spin_in_its_sphere_in_HSE06": {"p": 0.001}, "isotropic_a_MHz": {"HSE06": -0.38, "DD-PBE0": -0.54, "r²SCAN": -0.82, "PBEsol": -0.32, "PBEsol on the mesh": -0.56}, "axial_b_MHz": {"HSE06": -0.43, "DD-PBE0": -0.52, "r²SCAN": -0.5, "PBEsol": -0.59, "PBEsol on the mesh": -0.2}, "principal_values_in_HSE06_MHz": [-1.24, 0.29, -0.18], "axis_of_b_in_HSE06": "0.71 0.71 0.00"}, {"nucleus": "⁷³Ge", "count": 2, "role": "the one with the most spin in HSE06", "place_Å": "2.02 0.35 -2.06", "neighbours": "3 Si at 2.39 to 2.45 Å", "spin_on_each_atom": {"HSE06": 0.217, "DD-PBE0": 0.189, "r²SCAN": 0.205, "PBEsol": 0.151, "PBEsol on the mesh": 0.159}, "spin_in_its_sphere_in_HSE06": {"s": 0.059, "p": 0.089}, "isotropic_a_MHz": {"HSE06": -217, "DD-PBE0": -187, "r²SCAN": -199, "PBEsol": -152, "PBEsol on the mesh": -146}, "axial_b_MHz": {"HSE06": -9.32, "DD-PBE0": -7.96, "r²SCAN": -9.03, "PBEsol": -6.15, "PBEsol on the mesh": -6.56}, "principal_values_in_HSE06_MHz": [-236, -208, -207], "axis_of_b_in_HSE06": "-0.57 -0.58 0.58"}, {"nucleus": "²⁹Si", "count": 2, "place_Å": "-1.86 -3.45 -0.76", "from_the_nearest_atom_with_the_most_spin_Å": 2.45, "neighbours": "4 Ge at 2.41 to 2.45 Å", "spin_on_each_atom": {"HSE06": 0.06, "DD-PBE0": 0.057, "r²SCAN": 0.059, "PBEsol": 0.05, "PBEsol on the mesh": 0.047}, "spin_in_its_sphere_in_HSE06": {"s": 0.005, "p": 0.017, "d": 0.002}, "isotropic_a_MHz": {"HSE06": -44.3, "DD-PBE0": -36.9, "r²SCAN": -45.5, "PBEsol": -28.2, "PBEsol on the mesh": -37.3}, "axial_b_MHz": {"HSE06": -5.94, "DD-PBE0": -5.64, "r²SCAN": -5.89, "PBEsol": -5.09, "PBEsol on the mesh": -4.08}, "principal_values_in_HSE06_MHz": [-56.2, -39.2, -37.4], "axis_of_b_in_HSE06": "-0.56 -0.56 0.61"}, {"nucleus": "²⁹Si", "count": 2, "place_Å": "-4.73 -6.30 -0.72", "from_the_nearest_atom_with_the_most_spin_Å": 6.27, "neighbours": "4 Ge at 2.40 to 2.42 Å", "spin_on_each_atom": {"HSE06": 0.017, "DD-PBE0": 0.017, "r²SCAN": 0.018, "PBEsol": 0.014, "PBEsol on the mesh": 0.016}, "spin_in_its_sphere_in_HSE06": {"s": 0.002, "p": 0.006}, "isotropic_a_MHz": {"HSE06": -13.4, "DD-PBE0": -13.0, "r²SCAN": -16.3, "PBEsol": -12.1, "PBEsol on the mesh": -15.2}, "axial_b_MHz": {"HSE06": -2.18, "DD-PBE0": -2.15, "r²SCAN": -2.23, "PBEsol": -1.75, "PBEsol on the mesh": -1.52}, "principal_values_in_HSE06_MHz": [-17.8, -11.4, -11.1], "axis_of_b_in_HSE06": "0.64 0.63 -0.44"}, {"nucleus": "²⁹Si", "count": 2, "place_Å": "3.56 -0.79 -3.49", "from_the_nearest_atom_with_the_most_spin_Å": 2.39, "neighbours": "4 Ge at 2.39 to 2.41 Å", "spin_on_each_atom": {"HSE06": 0.03, "DD-PBE0": 0.03, "r²SCAN": 0.028, "PBEsol": 0.028, "PBEsol on the mesh": 0.027}, "spin_in_its_sphere_in_HSE06": {"s": 0.001, "p": 0.005, "d": 0.002}, "isotropic_a_MHz": {"PBEsol": -7.85, "PBEsol on the mesh": -11.0}, "axial_b_MHz": {"HSE06": -2.43, "DD-PBE0": -2.33, "r²SCAN": -2.27, "PBEsol": -2.03, "PBEsol on the mesh": -1.9}, "principal_values_in_HSE06_MHz": [-14.1, -7.42, -6.2], "axis_of_b_in_HSE06": "0.70 -0.51 -0.50"}, {"nucleus": "⁷³Ge", "count": 2, "caution": "Some of these results are doubtful; see the notes after them.", "place_Å": "4.89 3.32 -2.08", "from_the_nearest_atom_with_the_most_spin_Å": 4.13, "neighbours": "4 Si at 2.40 to 2.43 Å", "spin_on_each_atom": {"HSE06": 0.027, "DD-PBE0": 0.025, "r²SCAN": 0.026, "PBEsol": 0.022, "PBEsol on the mesh": 0.024}, "spin_in_its_sphere_in_HSE06": {"s": 0.003, "p": 0.013, "d": 0.001}, "isotropic_a_MHz": {"HSE06": -10.8, "DD-PBE0": -8.22, "r²SCAN": -10.2, "PBEsol": -3.98, "PBEsol on the mesh": -9.55}, "axial_b_MHz": {"HSE06": -1.51, "DD-PBE0": -1.4, "r²SCAN": -1.49, "PBEsol": -1.21, "PBEsol on the mesh": -1.13}, "principal_values_in_HSE06_MHz": [-13.8, -9.43, -9.06], "axis_of_b_in_HSE06": "0.59 0.58 -0.57", "notes_on_the_results": {"caution": ["Between the one k-point and the mesh, PBEsol differs by over a third in this shell's largest hyperfine coupling, so every method is rough there."]}}, {"nucleus": "²⁹Si", "count": 2, "place_Å": "0.79 -6.33 -6.27", "from_the_nearest_atom_with_the_most_spin_Å": 6.13, "neighbours": "4 Ge at 2.40 Å", "spin_on_each_atom": {"HSE06": 0.011, "DD-PBE0": 0.012, "r²SCAN": 0.011, "PBEsol": 0.011, "PBEsol on the mesh": 0.011}, "spin_in_its_sphere_in_HSE06": {"s": 0.001, "p": 0.004}, "isotropic_a_MHz": {"HSE06": -11.2, "DD-PBE0": -12.0, "r²SCAN": -12.4, "PBEsol": -10.9, "PBEsol on the mesh": -9.31}, "axial_b_MHz": {"HSE06": -1.21, "DD-PBE0": -1.19, "r²SCAN": -1.21, "PBEsol": -0.99, "PBEsol on the mesh": -1.06}, "principal_values_in_HSE06_MHz": [-13.6, -10.2, -9.78], "axis_of_b_in_HSE06": "0.61 -0.52 -0.60"}], "agreement_between_methods": {"about": "Each is against HSE06. The overlap is 1 − Σ|s − s′|/Σ(|s| + |s′|) over all atoms, and is 1 where their spins are the same. The counts and the mean are over the shells above that have a principal value of 5 MHz or more in HSE06, and the mean is of the changes' sizes, in the principal value whose axis lies nearest to that of HSE06's largest.", "DD-PBE0": {"overlap_of_the_atoms'_spins": 0.93, "shells_with_the_same_sign_of_a": "6 of 7", "same_strongest_shell": true, "mean_change_in_the_largest_principal_value_percent": 11}, "r²SCAN": {"overlap_of_the_atoms'_spins": 0.96, "shells_with_the_same_sign_of_a": "6 of 7", "same_strongest_shell": true, "mean_change_in_the_largest_principal_value_percent": 19}, "PBEsol": {"overlap_of_the_atoms'_spins": 0.82, "shells_with_the_same_sign_of_a": "7 of 7", "same_strongest_shell": true, "mean_change_in_the_largest_principal_value_percent": 29}}, "host_crystal": {"space_group": "F-43m", "primitive_cell_Å": ["2.7734 -2.7734 0.0000", "-2.7734 0.0000 -2.7734", "2.7734 2.7734 0.0000"], "supercell_matrix": [[3, 6, 3], [3, 0, 3], [3, 0, -3]], "nearest_image_Å": 16.6}, "run_times": ["a rough start in PBEsol or PBEsol+U, an HSE06 relaxation, and the couplings in HSE06 and then in the three other methods, and in PBEsol on a mesh, in VASP (216 atoms): 7,784 s on 32 vCPUs (Intel Xeon)."]}